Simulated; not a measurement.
{"formula": "ZnTiF6", "space_group": "R-3", "property": "relaxed structure and formation energy", "method": {"name": "r²SCAN", "program": "our DFT code", "known_error": "On oxides and halides in our tests, it missed measured formation enthalpies by 0.07 eV per atom and volumes by 1% on average. Its competing phases and elements may have used one too. Put on one zero, their energies agreed within 0.13 meV per atom in nine of ten, but about one magnetic run in fifty ended in another state."}, "notes": ["A learned potential took the relaxation's first steps, and DFT finished it. No distortion of lower symmetry was looked for, except any that an order of spins or orbitals brings, so the crystal may be unstable against one.", "The hull is built from a list of measured and predicted phases of these elements, in the same method. Most of those were relaxed by a learned potential and then loosely by DFT, which in a few left the potential's cell as it was.", "In our tests the cohesive energies of 22 transition metals missed by 0.4 eV per atom on average, and a compound carries its elements' errors in proportion.", "The formation energy is relative to hcp Zn, ω-Ti (lower in r²SCAN than its usual form) and F₂ molecules.", "The relaxed crystal is itself among the listed phases, one from the Materials Project.", "The gap of a halide in r²SCAN is typically 25 to 35% too narrow, by our tests."], "structure": {"cell": {"a": 5.147, "c": 13.513}, "sites": [["Zn", "3a", 0, 0, 0], ["Ti", "3b", 0, 0, 0.5], ["F", "18f", 0.0135, 0.4004, 0.2468]], "relaxed_in": "r²SCAN", "before_relaxation": {"source": "a calculated one from the Materials Project", "space_group": "R-3", "cell": {"a": 5.085, "c": 13.606}, "sites": [["Zn", "3a", 0, 0, 0], ["Ti", "3b", 0, 0, 0.5], ["F", "18f", 0.0131, 0.3908, 0.2467]]}}, "values": {"formation_energy_eV_per_atom": -3.285, "energy_above_hull_meV_per_atom": 0, "cohesive_energy_eV_per_atom": 4.71, "band_gap_eV": 4.63, "gap_is_direct": false, "least_direct_gap_eV": 4.65, "density_g_per_cm3": 3.65, "volume_Å3_per_atom": 12.92, "magnetic_order": "none", "dimensions_of_bonding": 3, "is_polar": false, "nearest_neighbours_Å": {"Ti–F": 1.87, "Zn–F": 2.01}, "neighbours": {"Zn": "6 F at 2.01 Å [ZnF₆ octahedron]", "Ti": "6 F at 1.87 Å [TiF₆ octahedron]", "F": "1 Ti at 1.87 Å and 1 Zn at 2.01 Å (Ti–F–Zn 147°)"}, "shortest_distances_of_other_pairs_Å": {"Zn–Ti": 3.73}, "lowest_mixture_of_other_formulas": [{"formula": "TiF4", "space_group": "Pnma", "share_of_atoms": 0.625, "formation_energy_eV_per_atom": -3.623, "structure_is_from": "the Materials Project"}, {"formula": "ZnF2", "space_group": "P4_2/mnm", "share_of_atoms": 0.375, "formation_energy_eV_per_atom": -2.591, "structure_is_from": "the Materials Project"}], "energy_above_that_mixture_meV_per_atom": -49}, "repeats": [{"of": "relaxation and ground state", "report": ["VASP relaxed ZnTiF₆ again in r²SCAN, from our DFT code's structure but with its own starting spins, with VASP's own PAW files and energies of the elements. Our DFT code's values are in brackets.", "It has space group R-3, with a = 5.135 Å (5.147 Å), c = 13.521 Å (13.513 Å), and no atom shifted by more than 0.012 Å within the cell.", "Formation energy: −3.297 eV per atom (−3.285).", "Volume: 12.87 Å³ per atom (12.92).", "Gap: 4.66 eV (4.63)."], "run_times": {"this_calculation": ["The learned potential PET-OMat, finite-difference Hessian to precondition DFT's relaxation (8 atoms): 16 s on 4 vCPUs (AMD EPYC)."]}}], "notes_on_the_results": {"notes": ["Through its 6 F, Zn shares corners with 6 Ti. Through its 6 F, Ti shares corners with 6 Zn.", "An estimate puts this formula's other structure higher. It rests on a stored DFT result in ABINIT's r²SCAN, shifted by a fit to the scale of our DFT code's r²SCAN. Only the shift depends on a structure that a learned potential relaxed. The nearest is in space group Fm-3m, and is estimated to lie about 5 meV per atom higher.", "No moments survive from a start with parallel spins.", "The band gap is indirect, from the zone-boundary point k = (0.5, 0, 0.5) to the zone-boundary point k = (0, 0.5, 1). The least direct gap lies at the zone-boundary point k = (0.5, 0, 0.5). Here k is in the reciprocal axes of the conventional cell."]}, "run_times": {"relaxation_and_ground_state": ["The learned potential PET-MAD, first guess at the structure, which DFT may not use (8 atoms): 9 s on 4 vCPUs (AMD EPYC).", "Our DFT code, r²SCAN single point, 2 runs (8 atoms): 6 s (98 k-points, spin-polarised) and 9 s (7×7×7 k-mesh) on 4 vCPUs (AMD EPYC).", "Our DFT code, r²SCAN relaxation (8 atoms, 98 k-points, 6 steps): 10 s on 4 vCPUs (AMD EPYC).", "Our DFT code, r²SCAN single point with band energies, 2 runs (8 atoms, 98 k-points): 6 s (bands at 14 k-points) and 10 s (bands at 92 k-points) on 4 vCPUs (AMD EPYC).", "Together these used 3.3 vCPU-minutes."]}}